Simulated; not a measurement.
{"formula": "Sc2IrCu", "space_group": "P4/mmm", "property": "plasma frequency and Fermi velocity", "method": {"name": "r²SCAN", "program": "The DFT code and BoltzTraP2 26.3.1", "known_error": "In our tests on 28 metals, its plasma frequencies missed the measured ones by 13% in the median and were mostly too high, most of all in the magnets Fe and FeSn, at 1.7 and 2.6 times the measured."}, "notes": ["BoltzTraP2 interpolated the bands from 671 irreducible k-points. The sums over the Fermi surface are at 300 K, without spin–orbit coupling. The plasma frequency is Drude's, unscreened. All electrons are taken to have one mean free path λ, which isn't calculated. Correlations that make electrons heavier are left out."], "structure": {"cell": {"a": 3.188, "c": 6.605}, "sites": [["Sc", "2g", 0, 0, 0.2475], ["Ir", "1c", 0.5, 0.5, 0], ["Cu", "1d", 0.5, 0.5, 0.5]], "relaxed_in": "r²SCAN", "starting_structure": "a calculated one from the Open Quantum Materials Database"}, "values": {"plasma_frequency_eV": 5.07, "rms_fermi_velocity_1e5_m_per_s": 5.91, "resistivity_times_mean_free_path_1e-16_ohm_m2": 11.7, "lowest_plasma_frequency_eV": 4.6, "highest_plasma_frequency_eV": 5.91, "resistivity_times_mean_free_path_along_best_axis_1e-16_ohm_m2": 9.17, "resistivity_times_mean_free_path_along_worst_axis_1e-16_ohm_m2": 13.6}, "ground_state": {"method": "r²SCAN", "program": "dft", "energy_above_hull_meV_per_atom": 35, "magnetic_order": "none"}, "notes_on_the_results": {"notes": ["The plasma frequency is 4.60 eV in the ab plane and 5.91 along c, with a root mean square of 5.07. On their own k-mesh, these sums have 0.47 states per eV and atom at the Fermi level.", "The resistivity times λ is 13.6 × 10⁻¹⁶ Ω m² in the ab plane and 9.17 along c, with a harmonic mean of 11.7.", "The remaining notes are on the crystal's structure and ground state.", "The crystal lies 35 meV per atom above another structure of this formula, one from the Materials Project in space group Fm-3m."]}, "run_times": {"this_property": ["r²SCAN single point with band energies, 5 runs (4 atoms, 648 k-points): from 9 s (bands at 108 k-points) to 21 s (bands at 671 k-points) on 4 vCPUs (Intel Xeon), summing to 70 s.", "BoltzTraP2, band interpolation and Boltzmann transport, 3 runs (4 atoms, 4 bands): from 7 s (288 irreducible k-points) to 9 s (671 irreducible k-points) on 4 vCPUs (AMD EPYC), summing to 24 s.", "Together these used 6.3 vCPU-minutes."]}}